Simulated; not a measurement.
{"formula": "Ag6Au3In2", "space_group": "C2/m", "property": "Mössbauer parameters", "of": {"nucleus": "197Au"}, "method": {"name": "r²SCAN", "program": "dft", "known_error": "Those of linear gold(I) were 11 to 38% too small, and those of square-planar gold(III) up to 1.9 mm/s off, most of all where the measured one is near zero."}, "notes": ["Spin–orbit coupling is left out, which can move the gradients at and beside Au and In. In our tests it moved some heavy elements' by next to nothing, and Bi's in Bi₂Se₃ by over half."], "caution": "Some of these results are doubtful; see the notes after them.", "values": {"sites": {"Au1": {"isomer_shift_mm_per_s": null, "quadrupole_splitting_mm_per_s": 0.48, "Vzz_1e21_V_per_m2": 4.35, "asymmetry": 0.55, "Vzz_axis": "at 13° to its shortest bond (to In)"}, "Au2": {"isomer_shift_mm_per_s": null, "quadrupole_splitting_mm_per_s": -0.38, "Vzz_1e21_V_per_m2": -3.52, "asymmetry": 0.21, "Vzz_axis": "at 70° to its shortest bond (to In)"}}}, "structure": {"cell": {"a": 9.21, "b": 4.206, "c": 10.661, "beta": 105.88}, "sites": [["Ag", "4i", 0.274, 0, 0.9116], ["Ag", "4i", 0.3658, 0, 0.5457], ["Ag", "4i", 0.4514, 0, 0.1774], ["Au", "2a", 0, 0, 0], ["Au", "4i", 0.0923, 0, 0.6383], ["In", "4i", 0.1807, 0, 0.2723]], "relaxed_in": "r²SCAN", "starting_structure": "a calculated one from the Alexandria database"}, "ground_state": {"method": "r²SCAN", "program": "dft", "energy_above_hull_meV_per_atom": 21, "magnetic_order": "none"}, "notes_on_the_results": {"notes": ["The parameters are for atoms at rest. Velocities are for the γ ray of 77.3 keV. The splitting has the sign of eQVzz, for the ground level's tabulated quadrupole moment Q of +547 mb (Stone, IAEA, INDC(NDS)-0833, 2021). A site's number counts its element's sites in the structure's order.", "At Au1 the isomer shift comes out as +1.40 mm/s.", "At Au2 the isomer shift comes out as +1.46 mm/s.", "At Au2, a coarser mesh of k-points changes the quadrupole splitting by 0.05 mm/s.", "By Löwdin's projections in the DFT code, Au1's d orbitals hold 9.76 electrons, and dxy + dx²−y² − (dxz + dyz)/2 − dz² is +0.05, with z along the axis of Vzz; Au2's d orbitals hold 9.74 electrons, and dxy + dx²−y² − (dxz + dyz)/2 − dz² is −0.03, with z along the axis of Vzz. These counts move charge from anions to cations, so they compare only between sites with like neighbours, and to about 0.03 electron. A positive imbalance makes Vzz more positive, but uneven p orbitals, which aren't counted, often outweigh it.", "The isomer shift is against a source in Pt, from the density at the nucleus by a straight line that is fitted to the measured shifts of 12 sites. It misses those by nearly a fifth of their range, so the shift isn't given as a value."]}, "run_times": {"this_property": ["r²SCAN single point with electric field gradients (11 atoms, 1,024 k-points): 39 s on 16 vCPUs (Intel Xeon).", "r²SCAN single point with electric field gradients on a coarser k-mesh as a check (11 atoms, 480 k-points): 56 s on 4 vCPUs (Intel Xeon).", "r²SCAN single point (11 atoms, 480 k-points): 61 s on 16 vCPUs (AMD EPYC).", "Together these used 30 vCPU-minutes."]}}